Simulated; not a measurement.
{"formula": "SrY2O4", "space_group": "Pnma", "property": "band gap", "method": {"name": "HSE06, without phonons or spin–orbit coupling, but for the values that name the coupling", "program": "dft"}, "structure": {"cell": {"a": 10.073, "b": 3.409, "c": 11.921}, "sites": [["Sr", "4c", 0.2472, 0.25, 0.1496], ["Y", "4c", 0.0769, 0.25, 0.3879], ["Y", "4c", 0.0771, 0.25, 0.8895], ["O", "4c", 0.075, 0.25, 0.5774], ["O", "4c", 0.2886, 0.25, 0.825], ["O", "4c", 0.3743, 0.25, 0.5199], ["O", "4c", 0.4855, 0.25, 0.2839]], "relaxed_in": "r²SCAN", "starting_structure": "a measured one from the Crystallography Open Database"}, "values": {"band_gap_eV": 5.31, "gap_type": "direct", "valence_top_at": "Γ", "conduction_bottom_at": "Γ", "least_direct_gap_eV": 5.31, "band_gap_with_spin_orbit_eV": 5.31}, "measured": ["Measured: band gap 6.1 eV (vacuum-ultraviolet reflectance)."], "ground_state": {"method": "r²SCAN", "program": "dft", "energy_above_hull_meV_per_atom": 0, "band_gap_eV": 4.29, "magnetic_order": "none"}, "notes_on_the_results": {"notes": ["Spin–orbit coupling doesn't change the gap in r²SCAN on this structure, and so is taken not to change HSE06's."], "on_the_method": {"known_error": "In our tests on crystals other than halides to which it gave 4 to 6 eV, HSE06 missed 14 measured band gaps by 0.4 eV on average, nearly always too narrow, and 28 edges of absorption by as much, either way."}}, "run_times": {"this_property": ["HSE06 single point with band energies (28 atoms, 12 k-points, bands at 1 k-point): 99 s on 16 vCPUs (Intel Xeon).", "r²SCAN+SOC single point with band energies (28 atoms, 24 k-points, with a search for the band edges): 12 min on 16 vCPUs (AMD EPYC).", "Together these used 3.6 vCPU-hours.", "Of these, the runs added for a study of the band edges with spin–orbit coupling used 3.2 vCPU-hours."]}}